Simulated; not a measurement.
{"formula": "Sr3Mg2Au3In", "space_group": "Amm2", "property": "optical response and colour of a metal", "method": {"name": "r²SCAN", "program": "dft", "known_error": "In our tests on 21 metals, its reflectance near 633 nm missed the measured one by 4 percentage points in the median, but by 19 to 28 in copper, TiN and AuAl₂, and in an earlier test by 38 in VN."}, "notes": ["The spectrum is that of independent particles, without local fields or spin–orbit coupling. The free electrons' damping isn't calculated, but taken as 0.1 eV. The transitions between bands are smeared by 0.1 eV, and their lifetimes, which would smooth peaks and dips, are left out.", "A reflectance is a flat surface's at normal incidence, and the colour is that of its mirror reflection in daylight. They and ε are means over polarisations. The film is free-standing and has that mean ε, and the sunlight is AM1.5G. The sphere is far smaller than the wavelength, and a value for a range is a mean over photon energy.", "r²SCAN puts the filled d bands of Au too high, so any transitions from them begin too low, in a true metal by some tenths of an eV.", "The lowest plasmon is taken as the first energy at which ε₁ rises through zero with an ε₂ under 2, or under 5 if that zero is sharp. The strongest peak of energy loss can lie far higher. Over 8 eV ε₁ often grazes zero, so the plasmon can be many eV wide, and another zero could have counted. Its energy hasn't been tested against measurement."], "structure": {"cell": {"a": 4.349, "b": 13.709, "c": 7.975}, "sites": [["Sr", "2a", 0, 0, 0], ["Sr", "4d", 0, 0.2019, 0.3654], ["Mg", "4e", 0.5, 0.1179, 0.6935], ["Au", "2a", 0, 0, 0.5923], ["Au", "4e", 0.5, 0.1726, 0.0681], ["In", "2b", 0.5, 0, 0.3426]], "relaxed_in": "r²SCAN", "starting_structure": "a calculated one, made by putting other elements into a structure from the Materials Project or the Crystallography Open Database and relaxing it with the learned potential PET-OMat"}, "values": {"unscreened_plasma_energy_of_free_electrons_eV": 3.78, "least_unscreened_plasma_energy_over_polarisations_eV": 3.05, "polarisation_of_plasmon_and_onset": "along a", "lowest_plasmon_eV": 9.45, "interband_onset_eV": null, "reflectance_percent": {"450 nm": 58, "550 nm": 61, "633 nm": 62, "650 nm": 61}, "permittivity_at_633_nm": {"ε1": -7.9, "ε2": 13}, "interband_ε2": {"0.5 eV": 97, "0.75 eV": 50, "1 eV": 28, "1.25 eV": 21, "1.5 eV": 16, "2 eV": 13, "3 eV": 5.7, "5 eV": 4.6}, "plasmonic_quality_−ε1/ε2_at_633_nm": 0.59, "colour_CIELAB": {"L*": 82, "a*": 1, "b*": 4, "C*": 4}, "sunlight_absorbed_by_an_opaque_piece_percent": 34, "daylight_through_a_10_nm_film_percent": 37, "width_of_hyperbolic_range_eV": 0.0, "absorption_of_a_small_sphere_in_water_um2_per_um3": {"400 to 700 nm": 32, "700 to 1350 nm": 6.0}, "mean_interband_ε2_from_800_to_2500_nm": 37}, "ground_state": {"method": "r²SCAN", "program": "dft", "energy_above_hull_meV_per_atom": 21, "magnetic_order": "none"}, "notes_on_the_results": {"notes": ["The free electrons' plasma energy is 3.78 eV (4.3 along a, 3.0 along b and 3.8 along c). The plasmon is given for light polarised along a, where the crystal conducts best. That polarisation's ε₁ first rises through zero at 3.44 eV, but with an ε₂ of 4.3 that is too damped to count as a plasmon. With such a loss a zero counts only if its width is under a fifth of its energy, and this one's width is 2.31 eV. The lowest zero that is sharp, or has little loss, is the plasmon at 9.45 eV.", "For light polarised along a, the ε₂ of the transitions between bands is already over 1 at 0.3 eV, the lowest energy that is looked at, so no onset is given. A clear window, in which it stays under 1 just above the plasmon, is looked for only where the plasmon lies under 5 eV.", "At 633 nm, depending on the polarisation, it reflects 62% along a, 60% along b and 63% along c, a contrast of 3 points.", "The absorption of a small sphere of it in water has no strong, clear peak between 0.5 and 5 eV, but rises to 87 μm² per μm³ by 5 eV. The sphere's plasmon needs ε₁ near −3.5 and a small ε₂.", "From 3.92 eV to 4.57 eV, ε₁ is negative for one polarisation and positive for another, and that is the widest of several such stretches. But to count as hyperbolic it has to be larger in size than ε₂ in both, and no such range is 0.05 eV wide. Within that stretch it comes nearest at 4.28 eV, where ε is 1.4 + 4.9i along a, −1.8 + 4.5i along b and −1.6 + 3.1i along c."]}, "run_times": {"this_property": ["r²SCAN single point with independent-particle optics (9 atoms, 240 k-points, 60-point k-mesh for the optics, 143 bands, k·p interpolation between the k-points): 2.0 min on 4 vCPUs (AMD EPYC)."]}}